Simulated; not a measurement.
{"formula": "Ca2Ir2In3", "space_group": "C2/m", "property": "orbital make-up of the electronic states", "method": {"name": "r²SCAN, with Löwdin's projections of the states", "program": "our DFT code", "known_error": "In our tests on 61 crystals, our DFT code and VASP agreed within 0.05 eV on a centre and 1 point on a share nine times in ten, but another choice of orbitals often changes a share by 10 to 60% of itself, and typically moves a centre by 0.1 eV, or by 0.3 for an early metal's d and 0.7 for a metal's p."}, "notes": ["Our DFT code projects the states on free atoms' orbitals, made orthogonal by Löwdin's method, and our own script averages over energy, so counts and shares are approximate.", "A shell's centre is the mean energy of the middle 80% of its filled states, over all its element's atoms, and its marks are the means around their 10% and 90% points. Its count includes its share of the bonds, so a formally empty shell has one too.", "Energies are from the Fermi level, and states are counted down to −12 eV, or −17 for In 5s and In 5p. A shell may have gaps between its marks, so its centre is a mean and needn't be a level. Weight in a distant band can pull a mark far out, and the centre too.", "Densities of states are of both spins, and are converged to about 5%, except beside narrow peaks and in dips. Those at the Fermi level are averaged over about 0.1 eV, so beside a steep edge they take in its tail.", "The rest of the states lies in shells that aren't named, such as most elements' outer s, or in no orbital, as between the atoms. Most metals' empty p shells aren't projected on, so their neighbours' counts and shares take in part of that weight.", "The empty d shell of Ca is projected on for the shares, and not for the counts.", "The d shell of Ca is wide enough to take in part of the neighbours' states, so its weight at the Fermi level can be too high.", "These states are calculated without spin–orbit coupling, which would split In 5p and Ir 5d."], "values": {"filled_shells": {"Ir 5d": {"electrons_per_atom": 8.4, "centre_eV": -2.1, "lower_mark_eV": -3.6, "upper_mark_eV": -1.0}, "In 5s": {"electrons_per_atom": 1.2, "centre_eV": -5.87, "lower_mark_eV": -8.3, "upper_mark_eV": -1.8}, "In 5p": {"electrons_per_atom": 2.3, "centre_eV": -2.97, "lower_mark_eV": -6.5, "upper_mark_eV": -0.5}}, "states_at_the_fermi_level_per_eV_per_atom": 0.44, "mean_states_per_eV_per_atom_in_ranges_from_the_fermi_level": {"−1.5 to 0 eV": 0.62, "−0.3 to 0 eV": 0.47, "0 to 0.3 eV": 0.4, "0 to 1.5 eV": 0.41}, "shares_at_the_fermi_level_percent": {"In 5p": 38, "Ir 5d": 27, "Ca 3d": 17, "In 5s": 6, "the rest": 13}, "states_at_the_fermi_level_per_eV_per_atom_of_its_element": {"Ca 3d": 0.26, "Ir 5d": 0.42, "In 5s": 0.06, "In 5p": 0.39}}, "structure": {"cell": {"a": 10.438, "b": 4.288, "c": 7.581, "beta": 113.21}, "sites": [["Ca", "4i", 0.3491, 0, 0.2122], ["Ir", "4i", 0.3699, 0, 0.7965], ["In", "2a", 0, 0, 0], ["In", "4i", 0.1367, 0, 0.4506]], "relaxed_in": "r²SCAN", "starting_structure": "a calculated one from the Open Quantum Materials Database"}, "ground_state": {"method": "r²SCAN", "program": "our DFT code", "energy_above_hull_meV_per_atom": 36, "magnetic_order": "none"}, "notes_on_the_results": {"notes": ["Within 1.5 eV of the Fermi level the density of states, per eV and atom and averaged over about 0.1 eV, is highest (0.92) at the lower end of that range. Within 1.5 eV of the Fermi level it is lowest (0.33) at +0.70 eV."]}, "run_times": {"this_property": ["Our DFT code, r²SCAN single point with density of states, 2 runs (7 atoms, 405 k-points, 2,890-point k-mesh for the density of states): 25 to 33 s each on 16 vCPUs (AMD EPYC).", "Of these, the runs added for the analysis of the shells (methods run: r²SCAN) used 8.8 vCPU-minutes.", "Of these, the runs added for the analysis of the Fermi level (methods run: r²SCAN) used 6.7 vCPU-minutes.", "A calculation may also rest on runs that weren't added for it."]}}